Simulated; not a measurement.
{"defect": "a vacancy of S", "passivant": "Cl", "place": "1.5 Å into the monolayer MoS₂ from interface 1, monolayer MoS₂ under amorphous SiO₂", "stack": "amorphous SiO₂ on monolayer MoS₂", "series": ["the passivants of one S vacancy (at S10, a vacancy of S) in a stack of amorphous SiO₂ on monolayer MoS₂, by the passivant"], "model": "The clean cell has 183 atoms and is 12.7 × 11.0 Å in the plane. It repeats 6 Å of monolayer MoS₂ and 16 Å of amorphous SiO₂, with no vacuum. The periodic stack alternates unstrained monolayer MoS₂ with amorphous SiO₂, whose outermost O atoms are 14 Å apart, across van der Waals gaps. The oxide's faces have 2.9 hydroxyl groups per nm². The oxide was melted and quenched alone, between flat walls, on the learned potential NEP89, and then annealed on the learned potential PET-MAD, while a restraint kept the film from polarising along the normal. This one was chosen from 8 that r²SCAN+rVV10 relaxed, by their energies, gaps, built-in fields and odd coordinations. r²SCAN+rVV10 aged it by keeping whichever of 84 local disturbances lowered it, and relaxed its atoms and its period. It is one model of many possible local structures.", "method": "Plane-wave PAW DFT in our DFT code, with waves that fade out about a cutoff of 510 eV and end at 561, the one k-point (¼, ¼, ¼) and 0.01 eV of Gaussian smearing. The meta-GGA r²SCAN and the screened hybrid HSE06 each relaxed all the atoms, at a fixed lattice. In this stack r²SCAN has rVV10 and HSE06 has D3(BJ), and the others have no dispersion. In the model that corrects for periodic images, the sheet has its bulk crystal's permittivities over one layer's spacing, and a further 0.6 Å of vacuum, with smoothed edges, parts it from the insulator on each side. That width was fitted to the far atoms' potentials in 58 charged states of such stacks with glasses, and in five with h-BN. The learned potential PET-MAD, which knows no charge, relaxed 48 starts of the bare defect and 42 with the passivant, and proposed their forms. Rough neutral single points, and then the relaxed states' orbitals, suggested which charges could be stable with the Fermi level between about -0.2 and 2.4 eV on HSE06's scale below. No charge past ±4 was tried, nor past ±2 in a cell that differs from the clean one only by an O atom or an added H. r²SCAN relaxed the likeliest forms, and any that were built by rule, with the charge +4, +3, +2, +1, 0, −1, −2, −3 or −4 when bare and +1, 0, −1, −2, −3 or −4 with the passivant. In each charge that the bare defect or the passivated one held, it also relaxed any new form among the lowest two that another learned potential found from those forms and 32 or more distortions. For the bare and the passivated defect that search had two rounds, whose starts and forms are counted together, repeats included. The second had more and other distortions, and handed up to twice as many forms to r²SCAN. HSE06 relaxed the lowest of them, and further starts. Each charge's lowest state was then solved again with a free spin and a search for lower electronic states. A charge counts only if it stays at the defect, and its periodic images are removed by this study's own solution of Komsa and Pasquarello's model for layered dielectrics. The single points are only of the charges that HSE06 holds. So small a cell can't show a shallow level. A layer's band edges are calculated apart, in the same functional on a k-mesh, and lined up by the potential at its inner atoms. They are the bulk material's, and lack a thin layer's confinement, though a monolayer's are those of the lone sheet. A crystal's have r²SCAN's shift from spin–orbit coupling, which nothing else has, and a glass's lie in the tails of its bands. No energy has vibrations or temperature.", "known_errors": "Against 10 measured activation energies of H₂'s reaction with dangling bonds and of the H's loss, with zero-point terms, HSE06 was 0.35 eV off on average (16% of their size). That missed our marks, but beat predicting no change between like cases. The others' mean misses were: HISS 0.36 eV (17%), r²SCAN 0.39 eV (18%). At the Si and Ge of a channel, its barriers counted from H₂ in the gas were on average 0.33 eV too low (21%), and its energies to free an H atom 0.48 eV too high (18%). Some of the measured barriers count from H₂ dissolved in the oxide, which could move that first error by 0.1 eV (6%) either way. Those are all in Si, SiGe, SiC or SiO₂, and no other material's, passivant's or step's energy was checked. r²SCAN's anharmonic X–H stretches were on average 2.6% from 12 measured ones, some of them on free surfaces. That failed our check, as it did no better between like cases than predicting no change. Against 10 measured levels of dangling bonds at Si and SiC under SiO₂, HSE06 was 0.58 eV off on average (28% of the gap). That failed our check, as it did no better between like cases than predicting no change. On Si its +1/0 levels were on average 0.31 eV too low (28%), and its 0/−1 levels 0.13 eV too high (12%). On SiC those of a C adatom over a second-layer C, which may not be the measured centre, were 2.01 eV too high (62%). Against 46 measured levels of main-group defects in bulk crystals, placed in the middle of such stacks' channels, HSE06 gave a value for 43, and was 0.13 eV off on average (7% of the gap). That missed our marks, but beat predicting no change between like cases. Against 24 measured levels of transition metals placed likewise, HSE06 was 0.18 eV off on average (13% of the gap). That passed our check. Against 9 measured levels in insulators, which are less surely assigned, HSE06 gave a value for 7, and was 0.54 eV off on average (8% of the insulator's calculated gap), mostly too low. That missed our marks, but beat predicting no change between like cases. Against 36 measured valence offsets at insulators, HSE06 was 0.73 eV off on average (36% of their size), mostly too low. That missed our marks, but beat predicting no change between like cases. HSE06's isotropic hyperfine couplings were a median of 22% from 9 measured ones. That missed our marks, but beat predicting no change between like cases. This stack's HSE06 barrier for holes from MoS₂ into amorphous SiO₂, as a mean over its interfaces, is 1.17 eV (30%) under one laboratory's measurement. A 4×4 k-mesh moved r²SCAN's formation energies of seven defects by up to 0.03 eV (about 1%) in a stack on Si that is 12 Å wide, and a Si vacancy's by 0.18 eV (about 5%) in one of 11 Å. The search for forms had one round unless the method says two, and it can miss a lower one, above all in a glass. After one round, a harder search put some charge over 0.1 eV lower in r²SCAN in 18 of 70 random defects, by 0.55 eV on average (19% of those formation energies) and up to 1.3. After two, a third round did so in 8 of 50 others, by 0.47 eV on average (23% of those formation energies) and up to 1.0. A state with fewer than two unpaired electrons had our DFT code's light search for lower electronic states, and its standard one lowered none of 180 such states. In 139 defects, VASP's r²SCAN levels on the same structures differed by 0.02 eV on average (0.8% of the first layer's HSE06 gap). In 73 cases drawn at random, a wider search from another seed found a passivated form over 0.1 eV lower in r²SCAN for 21, by up to 3.44 eV (74% of its binding energy). In 69 cases, VASP's r²SCAN binding energy on the same structures differed by 0.03 eV on average (0.5%).", "notes": ["Bare: In r²SCAN charge −2 lies 0.21 eV lower, by its relaxation alone, once the defect has moved to a site nearby, which isn't counted here.", "Bare: In charge −2 the atoms ended in different forms in HSE06 and r²SCAN, so part of their difference is one of structure.", "Bare: In HSE06's charge −2 the whole sheet has slid along the film, as only so small a cell allows. That is in its energy.", "Bare: HSE06's charge −1 has opposed spins, and is a broken-symmetry state.", "Bare: At a level outside the gap of monolayer MoS₂, one of the two charges would in time give its carrier to those bands. It stays at the defect here, since this thin cell's gap is wider or its own atoms hold it.", "Bare: In HSE06's charge −2 the atoms that have moved or rebonded reach nearly or right across the cell, so that form may need its own periodic images. "], "conventions": "Edges, levels and orbitals count from each functional's own valence edge of monolayer MoS₂, where that layer comes nearest to the bare defect. A built-in field makes that edge vary with depth, which moves any energy that changes the charge. A binding energy is what it takes to remove the passivant, and a reaction energy is negative where passivation gives energy off. An energy at an edge or at mid-gap has the Fermi level there in monolayer MoS₂, and each defect in its lowest held charge. Atoms keep their numbers in the clean stack, added ones follow those, and z runs across the layers. Each near atom is at its periodic image nearest the defect, so a bond may cross the cell's edge. An IAO charge is an atom's charge in our DFT code's intrinsic atomic orbitals.", "band_edges_eV": {"HSE06": {"monolayer MoS₂": {"valence": 0.0, "conduction": 2.12}, "amorphous SiO₂": {"valence": -2.7, "conduction": 4.77}}, "HISS": {"monolayer MoS₂": {"valence": 0.0, "conduction": 2.14}, "amorphous SiO₂": {"valence": -3.33, "conduction": 5.22}}, "TASK": {"monolayer MoS₂": {"valence": 0.0, "conduction": 1.76}, "amorphous SiO₂": {"valence": -2.31, "conduction": 6.19}}, "r²SCAN": {"monolayer MoS₂": {"valence": 0.0, "conduction": 1.73}, "amorphous SiO₂": {"valence": -2.06, "conduction": 4.18}}}, "binding_energy_eV": {"against a free Cl atom": {"with both in charge +1": {"HSE06": 5.08, "HISS": 4.56}, "with both in charge 0": {"HSE06": 3.62, "HISS": 3.26, "r²SCAN": 3.33}, "with both in charge −1": {"HSE06": 3.02, "HISS": 2.48, "r²SCAN": 2.78}, "at the valence edge": {"HSE06": 5.02, "HISS": 4.51, "r²SCAN": 4.55}, "at mid-gap": {"HSE06": 3.96, "HISS": 3.44, "r²SCAN": 3.68}, "at the conduction edge": {"HSE06": 3.02, "HISS": 2.42, "r²SCAN": 2.92}}}, "reaction_energy_at_mid-gap_eV": {"exchanging atoms with Cl₂ molecules": {"HSE06": -2.64, "HISS": -2.23, "r²SCAN": -2.37}, "from HCl, giving off 1/2 H₂": {"HSE06": -1.67, "HISS": -1.21, "r²SCAN": -1.41}}, "effect on the gap of monolayer MoS₂": {"bare, it has a deep level in the gap; with the passivant, it has a deep level in the gap": ["HSE06", "HISS", "TASK", "r²SCAN"]}, "lowest_held_charges_as_the_Fermi_level_rises_through_that_gap": {"bare": {"HSE06": ["0", "−1"], "HISS": ["0", "−1", "−2"], "TASK": ["0", "−1"], "r²SCAN": ["0", "−1"]}, "passivated": {"HSE06": ["+1", "0", "−1"], "HISS": ["+1", "0", "−1"], "TASK": ["+1", "0"], "r²SCAN": ["+1", "0"]}}, "charge_transition_levels_eV": {"bare": {"+1/0": {"HSE06": -0.06, "HISS": -0.05, "TASK": -0.15}, "0/−1": {"HSE06": 1.45, "HISS": 1.18, "TASK": 1.44, "r²SCAN": 1.33}, "−1/−2": {"HSE06": 2.13, "HISS": 2.09, "TASK": 2.14, "r²SCAN": 2.09}}, "passivated": {"+1/0": {"HSE06": 1.4, "HISS": 1.25, "TASK": 1.32, "r²SCAN": 1.22}, "0/−1": {"HSE06": 2.05, "HISS": 1.97, "TASK": 1.99, "r²SCAN": 1.87}}}, "agreement_of_the_functionals": {"spread_of_the_binding_energy_at_mid-gap": "0.52 eV, or 13% of HSE06's binding energy", "all_give_the_reaction_with_the_elements_one_sign": true}, "bare_at_mid-gap_in_HSE06": [{"charge": "0", "net_spin_moment_mu_B": 0, "atoms": [{"atom": "Mo23", "bonds_angstrom": {"S11": 2.355, "S25": 2.373, "S14": 2.377, "S24": 2.381, "S13": 2.385}, "iao_charge": 0.37, "iao_charge_in_the_clean_stack": 0.41}, {"atom": "Mo9", "bonds_angstrom": {"S11": 2.356, "S4": 2.37, "S3": 2.372, "S5": 2.376, "S2": 2.383}, "iao_charge": 0.38, "iao_charge_in_the_clean_stack": 0.41}, {"atom": "Mo20", "bonds_angstrom": {"S11": 2.356, "S7": 2.371, "S22": 2.372, "S8": 2.374, "S21": 2.383}, "iao_charge": 0.38, "iao_charge_in_the_clean_stack": 0.41}], "distances_across_the_defect_angstrom": {"Mo23–Mo20": 3.08, "Mo23–Mo9": 3.08, "Mo9–Mo20": 3.08}, "largest_move_of_a_host_atom_angstrom": {"within 5 Å": 0.13, "beyond": 0.13}, "localised_orbitals": [{"eV": -0.2, "spin": "both", "filling": 1.0, "share_on_the_near_atoms": 0.49, "largest_shares": {"Mo9": 0.1, "Mo20": 0.1, "Mo23": 0.09, "Mo29": 0.04}}, {"eV": 1.76, "spin": "both", "filling": 0.0, "share_on_the_near_atoms": 0.78, "largest_shares": {"Mo20": 0.26, "Mo23": 0.2, "Mo9": 0.11}}, {"eV": 1.79, "spin": "both", "filling": 0.0, "share_on_the_near_atoms": 0.79, "largest_shares": {"Mo9": 0.27, "Mo23": 0.18, "Mo20": 0.12}}], "included_correction_for_periodic_images_eV": 0.0}], "passivated_in_HSE06": [{"charge": "+1", "net_spin_moment_mu_B": 0, "atoms": [{"atom": "Cl184", "bonds_angstrom": {"Mo23": 2.454, "Mo9": 2.455, "Mo20": 2.457}, "bond_angles_degrees": [81.7, 81.8, 81.8], "iao_charge": -0.07}], "new_bonds_angstrom": {"Mo9–Cl184": 2.46, "Mo20–Cl184": 2.46, "Mo23–Cl184": 2.45}, "largest_move_of_a_host_atom_angstrom": {"within 5 Å": 0.14, "beyond": 0.66}, "included_correction_for_periodic_images_eV": 0.09, "near_atoms_angstrom": {"Cl184": [0.08, 0.16, -0.11], "Mo9": [-1.52, -0.77, -1.72], "Mo20": [1.69, -0.77, -1.72], "Mo23": [0.08, 2.01, -1.71], "S2": [-1.53, -2.6, -0.19], "S7": [1.68, -2.59, -0.19], "S4": [-3.11, 0.16, -0.23], "S11": [0.08, 0.16, -3.22], "S21": [3.28, 0.15, -0.19], "S13": [-1.52, 2.92, -0.19], "S24": [1.68, 2.92, -0.19], "O149": [-1.76, 0.12, 3.05], "Mo6": [0.08, -3.48, -1.72], "Mo12": [-3.08, 1.98, -1.75], "O106": [0.69, -0.5, 3.98], "Mo35": [3.24, 1.98, -1.73], "S8": [1.68, -2.57, -3.26]}}, {"charge": "0", "net_spin_moment_mu_B": 1, "atoms": [{"atom": "Cl184", "bonds_angstrom": {"Mo9": 2.47, "Mo20": 2.47, "Mo23": 2.778}, "bond_angles_degrees": [76.6, 76.9, 80.8], "iao_charge": -0.19}, {"atom": "Mo23", "bonds_angstrom": {"S11": 2.358, "S14": 2.363, "S25": 2.365, "S24": 2.397, "S13": 2.4, "Cl184": 2.778}, "iao_charge": 0.43, "iao_charge_in_the_clean_stack": 0.41}], "new_bonds_angstrom": {"Mo9–Cl184": 2.47, "Mo20–Cl184": 2.47, "Mo23–Cl184": 2.78}, "largest_move_of_a_host_atom_angstrom": {"within 5 Å": 0.13, "beyond": 0.04}, "hirshfeld_spins": {"Mo23": 0.71}, "hyperfine_couplings_MHz": [{"atom": "Mo23", "isotope": "Mo-95", "isotropic": 73.5, "principal_values": [39.7, 61.8, 119.1]}, {"atom": "Cl184", "isotope": "Cl-35", "isotropic": 38.0, "principal_values": [20.2, 20.9, 72.9]}, {"atom": "Mo20", "isotope": "Mo-95", "isotropic": 10.6, "principal_values": [4.5, 11.1, 16.2]}, {"atom": "Mo9", "isotope": "Mo-95", "isotropic": 9.4, "principal_values": [3.7, 10.4, 14.0]}], "localised_orbitals": [{"eV": 0.99, "spin": "up", "filling": 1.0, "share_on_the_near_atoms": 0.81, "largest_shares": {"Mo23": 0.4, "Cl184": 0.12, "Mo20": 0.07, "Mo9": 0.06}}], "included_correction_for_periodic_images_eV": 0.0}, {"charge": "−1", "net_spin_moment_mu_B": 2, "atoms": [{"atom": "Cl184", "bonds_angstrom": {"Mo20": 2.491, "Mo23": 2.749, "Mo9": 2.8}, "bond_angles_degrees": [71.9, 76.2, 77.5], "iao_charge": -0.32}, {"atom": "Mo9", "bonds_angstrom": {"S5": 2.365, "S11": 2.365, "S3": 2.368, "S4": 2.383, "S2": 2.399, "Cl184": 2.8}, "iao_charge": 0.42, "iao_charge_in_the_clean_stack": 0.41}, {"atom": "Mo23", "bonds_angstrom": {"S14": 2.356, "S11": 2.373, "S25": 2.384, "S13": 2.394, "S24": 2.399, "Cl184": 2.749}, "iao_charge": 0.42, "iao_charge_in_the_clean_stack": 0.41}, {"atom": "Mo20", "bonds_angstrom": {"S7": 2.371, "S22": 2.38, "S21": 2.381, "S8": 2.384, "S11": 2.417, "Cl184": 2.491}, "iao_charge": 0.41, "iao_charge_in_the_clean_stack": 0.41}], "new_bonds_angstrom": {"Mo9–Cl184": 2.8, "Mo20–Cl184": 2.49, "Mo23–Cl184": 2.75}, "largest_move_of_a_host_atom_angstrom": {"within 5 Å": 1.14, "beyond": 1.45}, "hirshfeld_spins": {"Mo9": 0.76, "Mo23": 0.74, "Mo20": 0.29, "Cl184": 0.19}, "hyperfine_couplings_MHz": [{"atom": "Mo23", "isotope": "Mo-95", "isotropic": 41.9, "principal_values": [27.4, 33.9, 64.3]}, {"atom": "Mo9", "isotope": "Mo-95", "isotropic": 40.4, "principal_values": [25.0, 33.0, 63.2]}, {"atom": "Cl184", "isotope": "Cl-35", "isotropic": 36.1, "principal_values": [17.7, 41.1, 49.5]}, {"atom": "Mo20", "isotope": "Mo-95", "isotropic": 15.5, "principal_values": [11.8, 13.7, 21.1]}], "localised_orbitals": [{"eV": 1.47, "spin": "up", "filling": 1.0, "share_on_the_near_atoms": 0.81, "largest_shares": {"Mo9": 0.34, "Mo23": 0.13, "Cl184": 0.11, "Mo20": 0.07}}, {"eV": 1.59, "spin": "up", "filling": 1.0, "share_on_the_near_atoms": 0.81, "largest_shares": {"Mo23": 0.3, "Cl184": 0.12, "Mo20": 0.12, "Mo9": 0.1}}], "included_correction_for_periodic_images_eV": 0.01}], "higher_forms_with_the_passivant": {"charge 0": {"r²SCAN": [{"eV_higher": 0.04, "net_spin_moment_mu_B": 1, "new_bonds_angstrom": {"Mo9–Cl184": 2.49, "Mo20–Cl184": 2.77, "Mo23–Cl184": 2.49}}]}, "charge −1": {"HSE06": [{"eV_higher": 0.21, "net_spin_moment_mu_B": 0, "new_bonds_angstrom": {"Mo9–Cl184": 2.49, "Mo23–Cl184": 2.49}}], "r²SCAN": [{"eV_higher": 0.11, "net_spin_moment_mu_B": 0, "new_bonds_angstrom": {"Mo9–Cl184": 2.52, "Mo23–Cl184": 2.52}}, {"eV_higher": 0.17, "net_spin_moment_mu_B": 0, "new_bonds_angstrom": {"Mo9–Cl184": 2.53, "Mo20–Cl184": 2.53}}]}}, "charges_tried_and_not_held_with_the_passivant": {"r²SCAN": {"−4": "an electron lay in the stack's own empty states, wholly or in part"}}, "run_times": ["r²SCAN relaxation in our DFT code, 29 runs (182 to 183 atoms): 63 to 773 s each on 16 vCPUs (AMD EPYC, Intel Xeon).", "search of the defect's forms with the learned potential PET-MAD, 4 runs (182 to 183 atoms): 90 to 177 s each on 16 vCPUs (AMD EPYC).", "r²SCAN single point with a search for lower states in our DFT code, 4 runs (182 to 183 atoms): 199 to 574 s each on 16 vCPUs (AMD EPYC).", "r²SCAN rough single points on the proposed forms in our DFT code, 3 runs (182 to 183 atoms): 48 to 95 s each on 16 vCPUs (AMD EPYC 9755, Intel Xeon).", "relaxations with a learned potential, and not DFT, 14 runs (182 to 183 atoms): 6 to 19 s each on one shared H100.", "HSE06 relaxation in our DFT code (183 atoms): 453 s on 16 vCPUs (AMD EPYC).", "HSE06 single point with a search for lower states in our DFT code (183 atoms): 909 s on 16 vCPUs (AMD EPYC).", "HSE06 relaxation in our DFT code, 4 runs (182 atoms): 26 to 45 s each on one H200.", "HSE06 relaxation in our DFT code, 8 runs (182 to 183 atoms): 17 to 61 s each on one H100.", "HSE06 single point with a search for lower states in our DFT code, 4 runs (182 to 183 atoms): 37 to 72 s each on one H100.", "HSE06 single point with a search for lower states in our DFT code, 3 runs (182 atoms): 43 to 72 s each on one H200.", "HISS single point with a search for lower states in our DFT code, 4 runs (182 to 183 atoms): 60 to 101 s each on one H100.", "HISS single point with a search for lower states in our DFT code (183 atoms): 1,029 s on 16 vCPUs (AMD EPYC).", "HISS single point with a search for lower states in our DFT code, 3 runs (182 atoms): 88 to 121 s each on one H200.", "TASK single point with a search for lower states in our DFT code, 5 runs (182 to 183 atoms): 193 to 623 s each on 16 vCPUs (AMD EPYC).", "r²SCAN relaxation in our DFT code, 28 runs (183 atoms): 14 to 39 s each on one H100.", "r²SCAN single point with a search for lower states in our DFT code, 4 runs (183 atoms): 14 to 22 s each on one H100.", "TASK single point with a search for lower states in our DFT code, 3 runs (183 atoms): 14 to 22 s each on one H100."]}